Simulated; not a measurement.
{"formula": "Sr2CaBiO6", "space_group": "P2_1/c", "property": "plasma frequency and Fermi velocity", "method": {"name": "r²SCAN", "program": "The DFT code and BoltzTraP2 26.3.1", "known_error": "In our tests on 28 metals, its plasma frequencies missed the measured ones by 13% in the median and were mostly too high, most of all in the magnets Fe and FeSn, at 1.7 and 2.6 times the measured."}, "notes": ["BoltzTraP2 interpolated the bands from 531 irreducible k-points. The sums over the Fermi surface are at 300 K, without spin–orbit coupling. The plasma frequency is Drude's, unscreened. All electrons are taken to have one mean free path λ, which isn't calculated. Correlations that make electrons heavier are left out.", "These are the figures of the magnetic order that is given, and can change much with that order.", "The remaining notes are on the crystal's structure and ground state.", "r²SCAN can give a metal moments that are too large, or that the real one lacks, and can choose the wrong order."], "caution": "The crystal's structure or ground state is in some doubt; see the notes after the results.", "structure": {"cell": {"a": 5.906, "b": 6.092, "c": 10.227, "beta": 124.63}, "sites": [["Sr", "4e", 0.2287, 0.051, 0.746], ["Ca", "2a", 0, 0, 0], ["Bi", "2d", 0.5, 0, 0.5], ["O", "4e", 0.1694, 0.1948, 0.4518], ["O", "4e", 0.2477, 0.7222, 0.4395], ["O", "4e", 0.3659, 0.041, 0.2627]], "relaxed_in": "r²SCAN", "starting_structure": "a calculated one from the Alexandria database"}, "values": {"plasma_frequency_eV": 0.65, "rms_fermi_velocity_1e5_m_per_s": 0.79, "resistivity_times_mean_free_path_1e-16_ohm_m2": 98.3, "lowest_plasma_frequency_eV": 0.56, "highest_plasma_frequency_eV": 0.74, "resistivity_times_mean_free_path_along_best_axis_1e-16_ohm_m2": 80.9, "resistivity_times_mean_free_path_along_worst_axis_1e-16_ohm_m2": 129, "spin_polarisation_of_current_percent": -100}, "ground_state": {"method": "r²SCAN", "program": "dft", "energy_above_hull_meV_per_atom": 76, "magnetic_order": "ferromagnetic"}, "notes_on_the_results": {"notes": ["The plasma frequency is 0.74 eV along b, 0.65 at 16° from the normal to the ab plane and 0.56 at 16° from a, with a root mean square of 0.65.", "The resistivity times λ is 80.9 × 10⁻¹⁶ Ω m² along b, 96.3 at 16° from c and 129 at 16° from the normal to the bc plane, with a harmonic mean of 98.3.", "The mean plasma frequency is 0.01 eV for the majority spin and 0.65 eV for the minority spin, which add in squares. In these sums the two spins have 0.00 and 0.39 states per eV and atom. With one relaxation time, the current's spin polarisation is 100%, in favour of the minority spin.", "The remaining notes are on the crystal's structure and ground state.", "The crystal's carriers and moments are those of holes in its anions' p bands. A functional without exact exchange spreads such holes too far, and so can a hybrid on the same symmetric structure. A real crystal would probably trap them, on single anions or in bonds between two, and not be a magnetic metal."]}, "run_times": {"this_property": ["r²SCAN single point with band energies, 5 runs (20 atoms, 294 k-points, spin-polarised): from 38 s (bands at 78 k-points) to 58 s (bands at 531 k-points) on 16 vCPUs (AMD EPYC), summing to 3.8 min.", "BoltzTraP2, band interpolation and Boltzmann transport, 3 runs (20 atoms): from 4 s (17 bands, 78 irreducible k-points) to 6 s (17 bands, 531 irreducible k-points) on 4 vCPUs (Intel Xeon), summing to 15 s.", "Together these used 62 vCPU-minutes."]}}